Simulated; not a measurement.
{"formula": "Hf3Ga2Al4", "space_group": "C2/m", "property": "Bader charges", "method": {"name": "r²SCAN, with Bader's analysis of the density", "program": "our DFT code", "known_error": "In our tests on over 100 crystals, our DFT code's and VASP's mean charges of an element differed by 0.01 e in the median, and by about 0.3 e at most, in perchlorates, where our DFT code's match a calculation with all the electrons."}, "notes": ["Sites are numbered by element in the order of the structure's list, and are given only where an element's atoms differ by 0.05 e or more.", "A Bader charge is not an oxidation state: in a salt it's usually smaller, and in an alloy it also counts how the atoms share the space.", "Our own script averages the atoms' charges, and gives any maximum of the density on a bond between two like atoms of a non-metal or metalloid to those atoms.", "Electrons between the atoms, as in an electride, count as an atom's unless the density has a maximum there.", "The values leave out spin–orbit coupling."], "values": {"mean_charges_e": {"Hf": 1.02, "Ga": -1.57, "Al": 0.02}, "charges_of_unlike_sites_e": {"Hf1": 0.84, "Hf2": 1.12, "Al1": 0.27, "Al2": -0.24}, "mean_basin_volumes_Å3": {"Hf": 16.5, "Ga": 22.4, "Al": 16.0}}, "structure": {"cell": {"a": 13.822, "b": 4.137, "c": 6.106, "beta": 114.86}, "sites": [["Hf", "2a", 0, 0, 0], ["Hf", "4i", 0.1281, 0, 0.5501], ["Ga", "4i", 0.3544, 0, 0.7549], ["Al", "4i", 0.2243, 0, 0.1109], ["Al", "4i", 0.4532, 0, 0.2557]], "relaxed_in": "r²SCAN", "starting_structure": "a calculated one from the Alexandria database"}, "ground_state": {"method": "r²SCAN", "program": "our DFT code", "energy_above_hull_meV_per_atom": 105, "magnetic_order": "none"}, "run_times": {"this_property": ["Our DFT code, r²SCAN single point with Bader charges (9 atoms, 560 k-points): 19 s on 16 vCPUs (Intel Xeon)."]}}